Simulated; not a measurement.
{"formula": "Y3ScO6", "space_group": "R-3", "property": "lattice thermal conductivity", "of": {"temperature_K": 300}, "method": {"name": "the phonons' Boltzmann equation with three-phonon, four-phonon and isotope scattering, and wave-like tunnelling between branches, on forces from r²SCAN", "program": "The DFT code, phono3py 4.13 and FourPhonon 1.3, with our own scripts for the force constants", "known_error": "In our test of r²SCAN near 300 K on 44 crystals that are bonded in three dimensions, it lay typically 13% above single crystals' measured values and 50% above polycrystals', and one in ten was off by a factor of 2."}, "notes": ["Y and Sc are ordered here on sites with like surroundings, over which a real sample may mix them at random. The conductivity is the ordered model's. Scattering by disorder is left out, so the disordered alloy's may be several times lower, above all where it mixes unlike masses.", "The conductivity is a mean over directions, for the perfect lattice as it is at 0 K, whether or not that survives to this temperature.", "The force constants were fitted to the forces in 70 randomly displaced supercells, with Born charges found by perturbation theory with r²SCAN.", "The strongest bonds set the cubic forces' share, which says little of a loosely held atom.", "The carriers' medians are weighted by the heat that each mode carries, and that of the free path needn't be the product of the other two. These medians follow whichever modes still carry the heat, so more scattering can raise them.", "Branches are counted from the lowest at each wavevector.", "The phonons' mesh has 375 wavevectors, and a listed mode's share of the heat is that of all its equivalent wavevectors together. The modes nearest Γ also stand for the longer waves that the mesh misses, so their shares, and those of the lowest frequencies, depend on the mesh.", "Tunnelling between branches is in the conductivity, and is left out of the shares of the heat and of the medians. Tunnelling isn't calculated again for any figure in grains, with one isotope or without four-phonon scattering.", "The grains' walls are taken to scatter every phonon.", "Wavevectors q are in the reciprocal axes of the conventional cell.", "The remaining notes are on the crystal's structure and ground state.", "The gap in r²SCAN is typically 20 to 30% too narrow, by our tests."], "values": {"conductivity_W_per_m_K": 13, "conductivity_by_axis_W_per_m_K": {"a": 13, "b": 13, "c": 12}, "isotopically_pure_conductivity_W_per_m_K": 13, "conductivity_in_100_nm_grains_W_per_m_K": 6.5, "lattice_thermal_diffusivity_mm2_per_s": 5.4, "isochoric_heat_capacity_MJ_per_m3_K": 2.34, "heat_carriers": {"median_free_path_nm": 96, "median_speed_km_per_s": 3.5, "median_lifetime_ps": 25, "percent_of_heat_capacity_that_carries_half_the_heat": 0.59}, "frequency_below_which_heat_is_carried_cm-1": {"50%": 68, "90%": 153}, "percent_of_heat_by_frequency_cm-1": {"0 to 25": 5, "25 to 50": 25, "50 to 75": 31, "75 to 100": 14, "100 to 125": 9, "125 to 150": 5, "150 to 175": 3, "175 to 200": 2, "200 to 225": 2, "over 225": 4}, "percent_of_heat_by_branch": {"1": 26, "2": 31, "3": 23, "4": 3, "5": 3, "6": 1, "7 to 60": 12}, "modes_that_carry_the_most_heat": [{"branch": 3, "at": "q = (1/5, 0, 0)", "equivalent_wavevectors": 6, "frequency_cm-1": 60, "speed_km_per_s": 7.2, "lifetime_ps": 34, "percent_of_heat": 6.8}, {"branch": 2, "at": "q = (1/5, 0, 0)", "equivalent_wavevectors": 6, "frequency_cm-1": 35, "speed_km_per_s": 4.2, "lifetime_ps": 87, "percent_of_heat": 5.8}, {"branch": 3, "at": "q = (0, 1/5, 1/5)", "equivalent_wavevectors": 6, "frequency_cm-1": 73, "speed_km_per_s": 7.0, "lifetime_ps": 29, "percent_of_heat": 4.4}, {"branch": 1, "at": "q = (1/5, 0, 0)", "equivalent_wavevectors": 6, "frequency_cm-1": 28, "speed_km_per_s": 3.5, "lifetime_ps": 92, "percent_of_heat": 4.2}, {"branch": 3, "at": "q = (1/5, 0, 1/5)", "equivalent_wavevectors": 6, "frequency_cm-1": 72, "speed_km_per_s": 6.9, "lifetime_ps": 23, "percent_of_heat": 3.3}, {"branch": 2, "at": "q = (1/5, 0, 1/5)", "equivalent_wavevectors": 6, "frequency_cm-1": 42, "speed_km_per_s": 4.1, "lifetime_ps": 64, "percent_of_heat": 3.3}, {"branch": 2, "at": "q = (0, 0, 1/5)", "equivalent_wavevectors": 2, "frequency_cm-1": 22, "speed_km_per_s": 3.6, "lifetime_ps": 220, "percent_of_heat": 2.7}, {"branch": 1, "at": "q = (0, 0, 1/5)", "equivalent_wavevectors": 2, "frequency_cm-1": 22, "speed_km_per_s": 3.6, "lifetime_ps": 220, "percent_of_heat": 2.7}], "heat_capacity_weighted_anharmonic_linewidth_percent_of_frequency": 1.4, "cubic_forces_at_classical_thermal_displacements_percent_of_harmonic": 14, "four_phonon_percent_of_heat_carrying_phonons_scattering": 2, "tunnelling_percent_of_conductivity": 4}, "structure": {"cell": {"a": 9.444, "c": 10.956}, "sites": [["Y", "18f", 0.0412, 0.267, 0.2058], ["Sc", "3a", 0, 0, 0], ["Sc", "3b", 0, 0, 0.5], ["O", "18f", 0.0277, 0.1856, 0.8797], ["O", "18f", 0.0274, 0.2092, 0.4033]], "relaxed_in": "r²SCAN", "starting_structure": "a calculated one from the Materials Cloud three-dimensional crystals database, as copied in the data set Massive Atomic Diversity"}, "ground_state": {"method": "r²SCAN", "program": "dft", "energy_above_hull_meV_per_atom": 0, "magnetic_order": "none"}, "notes_on_the_results": {"notes": ["The conductivity would be 2% higher without four-phonon scattering, and unchanged in the relaxation-time approximation.", "Our own correction for the longest sound waves, which phono3py's mesh samples poorly, gives 16% of the conductivity.", "A separate calculation of its harmonic spectrum, by frozen waves, found no imaginary mode at its own wavevectors."]}, "run_times": {"this_property": ["Drawing of randomly displaced supercells: 2 s on 4 vCPUs (Intel Xeon).", "r²SCAN single point, 68 runs: from 8 s (60 atoms, 2×2×2 k-mesh) to 69 s (100 atoms, 2×2×2 k-mesh) on 16 vCPUs, summing to 32 min.", "r²SCAN single point, 6 runs (60 atoms, 4 k-points): 30 to 41 s each on 4 vCPUs (Intel Xeon), summing to 3.6 min.", "r²SCAN DFPT permittivity and Born charges with their ground state (20 atoms, 54 k-points): 43 s on 16 vCPUs (AMD EPYC).", "phono3py and FourPhonon, phonon Boltzmann transport with three-phonon scattering and randomly sampled four-phonon processes, after a fit of force constants to given forces (20 atoms, 375 three-phonon q-points): 2.5 min on 16 vCPUs (AMD EPYC).", "Together these used 9.7 vCPU-hours."]}}